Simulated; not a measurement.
{"fragment": "OH", "formula": "HO", "covered_by": "Al(CH3)*, 6 in the cell, or 5.9 a nm²", "face": "RhAl(110)", "about": "Part of a network of reactions for the thermal atomic layer deposition of RhAl on itself. The slab was cut from the crystal at rev-vdW-DF2's lattice (a = 2.990 Å), and is 6.4 Å thick, with its lowest 50% of atoms held and Al and Rh outermost. In rev-vdW-DF2 it had the lowest surface energy of 8 endings of 5 low-index faces that aren't polar, each in its smallest cell, at chemical potentials midway between those of the film's equilibria with its two neighbouring solids. In rev-vdW-DF2's tests of this slab with Cl, CO and an adatom, a finer k-mesh than the energies' moved an energy of adsorption by up to 0.04 eV (2.3%), a wider cell (where the site was the same) by 0.009 eV (0.5%), and more held layers by 0.06 eV (3.7%), where the percentages are of those energies' mean size.", "method": "Plane-wave PAW DFT in our DFT code. rev-vdW-DF2 made the structures and vibrations, from starts that learned potentials proposed, and r²SCAN+rVV10, optB88-vdW and RPBE are single points on those structures. optB88-vdW is close kin to rev-vdW-DF2, so their agreement shows little. RPBE has no dispersion, so it binds large fragments too weakly, to the slab and to each other. A star marks what is adsorbed. Energies are electronic, with no zero-point energy unless they say so. PET-MAD ran with D3 dispersion. The slab is Al32Rh32, with its lowest 32 atoms held, in a cell of 1.01 nm² by 25 Å, with a dipole correction. Its k-mesh is 2×2 shifted for structures and 3×3 for energies, which are extrapolated from a Gaussian smearing of 0.2 eV. Each energy had a search for lower electronic states. rev-vdW-DF2's also tested for a magnet, and the other methods have spin only where it found one. In a bond or a structure the slab's atoms are marked (s) and the layer's (l), and z is from the slab's highest atom under the layer alone. Atoms count as bonded within 1.22 times the sum of their covalent radii plus 0.1 Å, and hollows of different stacking aren't told apart. Wavenumbers are with the slab held still, so by the reduced mass the stretch of a bond to one of its atoms is too low, by up to about half where that atom is much the lighter. The layer is held still too, so the stretch of a heavy atom's bond to one of its light atoms can be several times too low. The layer's copies are spectators, and whatever the equation names is added to them. Every structure has that same count, which stay whole on the slab but are arranged anew, and its energy is taken against the layer alone, as its own search arranged it, which needn't be the lowest way. What is added can squeeze the spectators into the rest of a small cell, which can cost more than on a wide face at this coverage. Only a metal atom that is added, bare or in a complex, may bond to spectators, and not if one of its ligands is their like. Any other bond to one counts as another species, and so as another step. Whether such a layer would form, or last at a process's temperature, isn't tested here.", "the_layer_alone_in_rev-vdW-DF2": {"copies_by_their_bonds": {"Al to 2 Al and 2 Rh": 6}}, "known_errors": ["Against 9 binding energies of H, O and small molecules on Ru, Rh and Ir, derived from measurements, the mean absolute error was 0.33 eV (29% of the mean size) in rev-vdW-DF2, 0.49 (43%) in r²SCAN+rVV10, 0.33 (29%) in optB88-vdW and 0.29 (25%) in RPBE. In rev-vdW-DF2, all of them were too strong. RPBE's error is mostly that of NH₃ and two alkanes, which it binds too weakly or not at all. In rev-vdW-DF2, 7 differences between them of over 0.2 eV (0.61 on average) were 25% off, and 100% had the right sign. So rev-vdW-DF2 missed our pass mark (0.2 eV and 25%, with differences under 50% off and 85% right in sign). Trends between faces are barely tested. No measured case had a halogen, a precursor or a large ligand, or was on Mo or a compound.", "That check is of clean faces. Among spectators only two values were checked, water's binding among O on Ru and CO's barrier to burning among O on Rh (with 0.44 of a layer, against the measured 0.5), and the mean absolute error was 0.18 eV (20% of the mean size) in rev-vdW-DF2, 0.33 (37%) in r²SCAN+rVV10, 0.18 (21%) in optB88-vdW and 0.27 (30%) in RPBE. These are too few for a pass.", "A lower arrangement may exist. A fragment that is no step's reactant has seldom had such a start.", "Of 161 random states and tops on covered faces, a search twice as long from another seed found one lower by over 0.1 eV for 29 (18%), by 1.12 eV at most, and only a higher one for 25. It found one for 1 of the 2 that had none.", "In 14 random cases with no spin in the narrower cells, VASP's r²SCAN+rVV10 gave the saddles' heights over their two ends within 0.008 eV of this program's on average (1.0% of their mean size), and 0.04 eV at worst."], "search": "The learned potential PET-MAD relaxed 72 starts, and then 32 changes to the lowest. Some were set aside, as it bonded to a spectator (60 starts); a spectator broke up (1 start). Another learned potential relaxed the lowest again. DFT relaxed 3 of the proposed structures.", "reaction": "H2O(g) → OH* + 0.5 H2(g)", "its_energy_eV": {"covered": {"rev-vdW-DF2": -0.62, "r²SCAN+rVV10": -0.57, "optB88-vdW": -0.82, "RPBE": -0.18, "range": "0.64 eV, 117% of their mean size (0.25 eV without RPBE)", "signs": "agree"}, "clean": {"rev-vdW-DF2": -0.68, "r²SCAN+rVV10": -0.76, "optB88-vdW": -0.76, "RPBE": -0.18}}, "rise_from_the_clean_face_eV": {"rev-vdW-DF2": 0.06, "r²SCAN+rVV10": 0.18, "optB88-vdW": -0.06, "RPBE": 0.0, "range": "0.24 eV, of values near zero (0.24 eV without RPBE)", "signs": "differ"}, "in_rev-vdW-DF2": {"bonded": "O to 1 Al", "bonded_on_the_clean_face": "O to 2 Al and 1 Rh", "bonds_to_the_slab_Å": {"O1–Al(s)": [1.78]}, "own_bonds_Å": {"O1–H2": 0.97}, "bader_charge_e": -0.86, "bader_charges_e": {"O1": -1.39, "H2": 0.53}, "work_function_eV": {"the_layer_alone": 3.98, "with_it": 4.17}, "to_the_nearest_spectators_Å": ["O1–Al(l) 3.45", "O1–Al(l) 3.46", "O1–Al(l) 3.58"], "structure_Å": "O1 0.00 0.00 2.44; H2 0.71 -0.50 2.88; Al(s) 0.02 -0.02 0.67; Al(l) -0.10 3.40 1.84; Al(l) -3.24 -1.04 1.84; Al(l) 3.38 0.98 1.82"}, "notes_on_the_results": {"doubts": ["OH*, with the layer, moves an atom of the slab by about 0.8 Å, so it doesn't simply lie on the face as that was cut."]}, "run_times": ["a search for a fragment's layers with the learned potential PET-MAD (124 atoms): 4,062 s on 16 vCPUs (AMD EPYC).", "anneals by molecular dynamics, and relaxations with a learned potential, and not DFT (94 atoms): 53 s on one shared H100.", "relaxations with a learned potential, and not DFT, 2 runs (94 to 96 atoms): 1 to 2 s each on one shared H100.", "rev-vdW-DF2 relaxation of a slab in our DFT code, 8 runs (94 to 96 atoms): 60 to 398 s each on 16 vCPUs (AMD EPYC, Intel Xeon).", "rev-vdW-DF2 single point on a slab in our DFT code, with a search for lower electronic states, 3 runs (94 to 96 atoms): 23 to 240 s each on 16 vCPUs (AMD EPYC).", "a search for a fragment's poses with the learned potential PET-MAD (66 atoms): 44 s on 16 vCPUs (AMD EPYC).", "a search for a fragment's poses among spectators with the learned potential PET-MAD (96 atoms): 322 s on 16 vCPUs (AMD EPYC).", "r²SCAN+rVV10 single point on a slab in our DFT code, with a search for lower electronic states, 2 runs (94 to 96 atoms): 149 to 215 s each on 16 vCPUs (AMD EPYC, Intel Xeon).", "optB88-vdW single point on a slab in our DFT code, with a search for lower electronic states, 2 runs (94 to 96 atoms): 48 to 75 s each on 16 vCPUs (AMD EPYC, Intel Xeon).", "RPBE single point on a slab in our DFT code, with a search for lower electronic states, 2 runs (94 to 96 atoms): 24 to 44 s each on 16 vCPUs (AMD EPYC).", "rev-vdW-DF2 force constants of an adsorbate by finite differences in our DFT code (96 atoms): 467 s on 16 vCPUs (Intel Xeon)."]}